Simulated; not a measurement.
{"series": "Knocking O, kicked with any ligands of its own, off bare TiN(100), along the normal, after a modification (added O)", "what_changes": "the coverage, and with it the site", "about": "These values are gathered from the members' own records, and the series may have further members that aren't given here. A pair of members is compared in the methods that have both. The methods disagree on it if two put it in opposite orders, each by more than any stated margin, and it's otherwise too close to tell if one is within that margin. Signs are counted likewise. A percentage is null where the mean size is within the margin. Agreement between methods doesn't show that they're right.", "quantities": [{"quantity": "the least kick that takes it off, in eV", "methods_and_checks": ["Molecular dynamics in r²SCAN in VASP, on few k-points, with each threshold found to within 3%. Where surfaces are compared, each has one site, chosen for its few bonds to the host, and beside a foreign atom if any is. It needn't be the easiest site. A group's atoms all get the same velocity, and the threshold for a recoil of just one of them could be quite different. A sample was searched again in other functionals. Three thresholds in r²SCAN were checked against electron-beam damage. A threshold's largest part is the energy to free an atom, which was checked by 24 elements' cohesive energies, without zero-point or spin–orbit terms. In r²SCAN those are a mean of 0.36 eV (6%) off, and the differences between elements 0.51 eV (25%), of which 94% have the right sign. The three thresholds meet the marks that were set beforehand, and those differences miss theirs, of 20%. Neither check has a surface of this sort, so it's unchecked."], "members": [{"member": "1 in the cell, or 1.4 per nm²: O from atom 64, with 1 bond to Ti", "note": "Its own record lists doubts.", "r²SCAN": 8.13}, {"member": "2 in the cell, or 2.8 per nm²: O from atom 64, with 1 bond to Ti", "r²SCAN": 7.93}, {"member": "4 in the cell, or 5.6 per nm²: O from atom 40, with 2 bonds to Ti", "r²SCAN": 9.62}, {"member": "6 in the cell, or 8.4 per nm²: O from atom 65, with 2 bonds to Ti", "r²SCAN": 10.5}, {"member": "8 in the cell, or 11.2 per nm²: O from atom 69, with 2 bonds to Ti", "r²SCAN": 9.78}, {"member": "12 in the cell, or 16.8 per nm²: O from atom 68, with 2 bonds to Ti", "r²SCAN": 10.1}, {"member": "16 in the cell, or 22.4 per nm²: O from atom 46, with 2 bonds to Ti", "note": "Its own record lists doubts.", "r²SCAN": 9.65}]}, {"quantity": "the frozen removal energy, in eV", "methods_and_checks": ["In VASP, on few k-points. The energy to take the kicked atoms far away with every atom frozen, theirs and the slab's, as single points on the r²SCAN structure. The slab and the free atoms are each neutral, and each the lowest that a few starting spins led to. The other methods start from r²SCAN's electronic states, and only rVV10 has long-range dispersion. Nothing relaxes, so it's more than a desorption energy. It can't be measured."], "members": [{"member": "1 in the cell, or 1.4 per nm²: O from atom 64, with 1 bond to Ti", "note": "Its own record lists doubts.", "r²SCAN": 7.63, "r²SCAN+rVV10": 7.7, "PBEsol": 8.01, "RPBE": 7.38}, {"member": "2 in the cell, or 2.8 per nm²: O from atom 64, with 1 bond to Ti", "r²SCAN": 7.13, "r²SCAN+rVV10": 7.17, "PBEsol": 7.71, "RPBE": 7.02}, {"member": "4 in the cell, or 5.6 per nm²: O from atom 40, with 2 bonds to Ti", "r²SCAN": 8.62, "r²SCAN+rVV10": 8.69, "PBEsol": 9.07, "RPBE": 8.14}, {"member": "6 in the cell, or 8.4 per nm²: O from atom 65, with 2 bonds to Ti", "r²SCAN": 8.74, "r²SCAN+rVV10": 8.81, "PBEsol": 9.04, "RPBE": 8.14}, {"member": "8 in the cell, or 11.2 per nm²: O from atom 69, with 2 bonds to Ti", "r²SCAN": 8.61, "r²SCAN+rVV10": 8.69, "PBEsol": 8.96, "RPBE": 8.03}, {"member": "12 in the cell, or 16.8 per nm²: O from atom 68, with 2 bonds to Ti", "r²SCAN": 8.65, "r²SCAN+rVV10": 8.74, "PBEsol": 9.0, "RPBE": 8.07}, {"member": "16 in the cell, or 22.4 per nm²: O from atom 46, with 2 bonds to Ti", "note": "Its own record lists doubts.", "r²SCAN": 8.79, "r²SCAN+rVV10": 8.87, "PBEsol": 9.2, "RPBE": 8.25}], "agreement": {"margin": 0.1, "all methods": {"on_each_member's_sign": {"agree": 7, "disagree": 0}, "on_each_pair's_order": {"agree": 14, "disagree": 0, "too_close_to_tell": 7}}, "r²SCAN+rVV10 against r²SCAN": {"on_each_member's_sign": {"agree": 7, "disagree": 0}, "on_each_pair's_order": {"agree": 16, "disagree": 0, "too_close_to_tell": 5}, "mean_difference": 0.0714, "mean_absolute_difference_as_percent_of_the_mean_size": 0.9, "mean_absolute_difference_in_changes_between_members_as_percent_of_their_mean_size": 2.5}, "PBEsol against r²SCAN": {"on_each_member's_sign": {"agree": 7, "disagree": 0}, "on_each_pair's_order": {"agree": 14, "disagree": 0, "too_close_to_tell": 7}, "mean_difference": 0.403, "mean_absolute_difference_as_percent_of_the_mean_size": 4.8, "mean_absolute_difference_in_changes_between_members_as_percent_of_their_mean_size": 15.2}, "RPBE against r²SCAN": {"on_each_member's_sign": {"agree": 7, "disagree": 0}, "on_each_pair's_order": {"agree": 15, "disagree": 0, "too_close_to_tell": 6}, "mean_difference": -0.449, "mean_absolute_difference_as_percent_of_the_mean_size": 5.4, "mean_absolute_difference_in_changes_between_members_as_percent_of_their_mean_size": 30.8}}}]}